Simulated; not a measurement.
{"formula": "Y2MgNi3Ge4", "space_group": "P-4m2", "property": "Bader charges", "method": {"name": "r²SCAN, with Bader's analysis of the density", "program": "our DFT code", "known_error": "In our tests on over 100 crystals, our DFT code's and VASP's mean charges of an element differed by 0.01 e in the median, and by about 0.3 e at most, in perchlorates, where our DFT code's match a calculation with all the electrons."}, "notes": ["Sites are numbered by element in the order of the structure's list, and are given only where an element's atoms differ by 0.05 e or more.", "A Bader charge is not an oxidation state: in a salt it's usually smaller, and in an alloy it also counts how the atoms share the space.", "Our own script averages the atoms' charges, and gives any maximum of the density on a bond between two like atoms of a non-metal or metalloid to those atoms.", "Electrons between the atoms, as in an electride, count as an atom's unless the density has a maximum there."], "structure": {"cell": {"a": 4.062, "c": 10.179}, "sites": [["Y", "2g", 0, 0.5, 0.2646], ["Mg", "1a", 0, 0, 0], ["Ni", "1b", 0.5, 0.5, 0], ["Ni", "2g", 0, 0.5, 0.6177], ["Ge", "1c", 0.5, 0.5, 0.5], ["Ge", "1d", 0, 0, 0.5], ["Ge", "2g", 0, 0.5, 0.8461]], "relaxed_in": "r²SCAN", "starting_structure": "a calculated one from the Alexandria database"}, "values": {"mean_charges_e": {"Y": 1.72, "Mg": 1.57, "Ni": -0.61, "Ge": -0.8}, "charges_of_unlike_sites_e": {"Ge1": -0.24, "Ge2": -0.23, "Ge3": -1.36}, "mean_basin_volumes_Å3": {"Y": 15.5, "Mg": 5.7, "Ni": 15.8, "Ge": 21.0}}, "ground_state": {"method": "r²SCAN", "program": "our DFT code", "energy_above_hull_meV_per_atom": 33, "magnetic_order": "none"}, "run_times": {"this_property": ["Our DFT code, r²SCAN single point with Bader charges (10 atoms, 576 k-points): 61 s on 4 vCPUs (AMD EPYC)."]}}